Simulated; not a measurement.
{"formula": "LaPt4Bi12", "space_group": "Im-3", "property": "plasma frequency and Fermi velocity", "method": {"name": "r²SCAN+rVV10", "program": "The DFT code and BoltzTraP2 26.3.1", "known_error": "In our tests on 28 metals, its plasma frequencies missed the measured ones by 13% in the median and were mostly too high, most of all in the magnets Fe and FeSn, at 1.7 and 2.6 times the measured."}, "notes": ["BoltzTraP2 interpolated the bands from 3513 irreducible k-points. The sums over the Fermi surface are at 300 K, without spin–orbit coupling. The plasma frequency is Drude's, unscreened. All electrons are taken to have one mean free path λ, which isn't calculated. Correlations that make electrons heavier are left out."], "values": {"plasma_frequency_eV": 3.3, "rms_fermi_velocity_1e5_m_per_s": 4.62, "resistivity_times_mean_free_path_1e-16_ohm_m2": 23.5}, "structure": {"cell": {"a": 9.92}, "sites": [["La", "2a", 0, 0, 0], ["Pt", "8c", 0.25, 0.25, 0.25], ["Bi", "24g", 0, 0.1574, 0.3354]], "relaxed_in": "r²SCAN+rVV10", "starting_structure": "a calculated one from the Alexandria database"}, "ground_state": {"method": "r²SCAN+rVV10", "program": "dft", "energy_above_hull_meV_per_atom": 81, "magnetic_order": "none"}, "notes_on_the_results": {"notes": ["On their own k-mesh, these sums have 0.56 states per eV and atom at the Fermi level."]}, "run_times": {"this_property": ["r²SCAN+rVV10 single point with band energies, 17 runs (17 atoms, 5×5×5 k-mesh): from 6 s (bands at 18 k-points) to 2.1 min (bands at 635 k-points) on 16 vCPUs, summing to 17 min.", "BoltzTraP2, band interpolation and Boltzmann transport, 6 runs (17 atoms, 7 bands): from 2 s (18 irreducible k-points) to 17 s (1,269 irreducible k-points) on 4 vCPUs (Intel Xeon), summing to 37 s.", "BoltzTraP2, band interpolation and Boltzmann transport (17 atoms, 7 bands, 3,513 irreducible k-points): 77 s on 32 vCPUs (Intel Xeon).", "Together these used 5.2 vCPU-hours."]}}